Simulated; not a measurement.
{"formula": "Sc3MgIn2", "space_group": "C2/m", "property": "surface energy and work function", "of": {"face": "(1 1 -4)", "termination": "Sc3MgIn2, with Sc3MgIn2 at 2.53 Å beneath it as cut"}, "method": {"name": "r²SCAN on a slab", "program": "dft", "known_error": "In our r²SCAN tests on four faces of Fe and Ni, work functions were 0.25 to 1.0 eV too low, and Fe's mean surface energy matched measurement; other magnets' are untested."}, "notes": ["The slab was started in the crystal's magnetic order, and no other was tried at the face.", "The surface stress is rough: in our test on one face of a metal, it went from 0.8 to 1.9 N/m with the mesh and the thickness.", "The slab is bare and stoichiometric. A learned potential (PET-OMat) chose its cut and starting positions, from which r²SCAN relaxed it. A reconstruction may have been missed, and no other thickness was tried."], "caution": "Some of these results are doubtful; see the notes after them.", "values": {"surface_energy_J_per_m2": 1.13, "work_function_eV": 3.88, "tensile_surface_stress_averaged_over_directions_N_per_m": 0.9, "outer_atoms_move_out_from_slab_middle_A": {"In": {"least": -0.04, "greatest": 0.26}, "Sc": {"least": -0.1, "greatest": 0.01}, "Mg": 0.13}}, "structure": {"cell": {"a": 8.855, "b": 4.924, "c": 12.322, "beta": 93.01}, "sites": [["Sc", "4i", 0.0033, 0, 0.2516], ["Sc", "4i", 0.3312, 0, 0.5797], ["Sc", "4i", 0.3339, 0, 0.0802], ["Mg", "4i", 0.331, 0, 0.8313], ["In", "2a", 0, 0, 0], ["In", "2c", 0, 0, 0.5], ["In", "4i", 0.3359, 0, 0.3232]], "relaxed_in": "r²SCAN", "starting_structure": "a calculated one from the Alexandria database", "slab": {"atoms": 120, "thickness_A": 12.7, "surface_cell": {"a": 10.13, "b": 20.91, "gamma": 90.0}}}, "ground_state": {"method": "r²SCAN", "program": "dft", "energy_above_hull_meV_per_atom": 25, "magnetic_order": "antiferromagnetic"}, "notes_on_the_results": {"notes": ["Those differ slightly, which adds to the error of any difference between the runs, and can by itself fail a check.", "The cut breaks 15.1 Sc–In (2.99 to 3.16 Å), 9.4 Sc–Sc (3.42 to 3.70 Å), 7.6 Sc–Mg (3.07 to 3.10 Å), 5.7 Mg–In (3.40 to 3.59 Å) and 1.9 In–In (3.55 Å) bonds per nm², for the two new faces together.", "The remaining notes are on the crystal's structure and ground state.", "The crystal's relaxation began in space group P-3m1 with 12 atoms in the primitive cell, and didn't keep that symmetry.", "DFT often gives a metal weak moments that the real one lacks, so this one's may not be real."]}, "run_times": {"this_property": ["The learned potential PET-OMat, first guess at the structure, which DFT may not use (24 atoms): 10 s on 4 vCPUs (AMD EPYC).", "The learned potential PET-OMat, screening and relaxations of candidate slabs, 7 runs: from 9 s (at most 96 atoms) to 2.9 min (at most 96 atoms, 14 faces) on 16 vCPUs, summing to 5.8 min.", "r²SCAN relaxation in a fixed cell (120 atoms, 9 k-points, spin-polarised, cell with vacuum, 8 steps): 22 min on 16 vCPUs (Intel Xeon).", "r²SCAN relaxation in a fixed cell (120 atoms, 8 k-points, spin-polarised, cell with vacuum, 7 steps): 14 min on 32 vCPUs (Intel Xeon).", "r²SCAN single point, 6 runs (spin-polarised): from 2.7 min (24 atoms, 520 k-points) to 21 min (120 atoms, 18 k-points, cell with vacuum) on 16 vCPUs, summing to 71 min.", "r²SCAN relaxation in a fixed cell (72 atoms, 15 k-points, spin-polarised, cell with vacuum, 5 steps): 2.1 h on 16 vCPUs (AMD EPYC).", "Together these used 67 vCPU-hours.", "These runs were for 3 cuts of its faces together."]}}